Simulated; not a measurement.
{"formula": "SrCo2Al3", "space_group": "Cmcm", "property": "electric field gradients and quadrupole couplings", "method": {"name": "r²SCAN", "program": "dft", "known_error": "In our tests on 74 crystals, none a known magnet or with a U, 83 quadrupole couplings lay typically 10% from the measured ones, but small ones can be far off, and in four salts with nearly degenerate d orbitals Fe's Mössbauer splittings were mostly 1.6 to 3 times too large."}, "notes": ["The gradients are for atoms at rest. Vzz is the tensor's principal value of largest size. A coupling is the size of eQVzz/h, for the isotope's tabulated quadrupole moment Q (Stone, IAEA, INDC(NDS)-0833, 2021). A site's number counts its element's sites in the structure's order.", "The gradients are those of the magnetic state, whose order, uneven filling of the orbitals or slight distortion can give a site a gradient or an asymmetry that the structure's symmetry forbids. Where it makes a site's atoms differ, the largest is given. An NQR line leaves out the hyperfine field of that order, which would split it.", "The remaining notes are on the crystal's structure and ground state.", "r²SCAN puts the magnetic metals Cr, Fe and Co too low in energy beside many of their compounds, so one that has been made can seem unstable, most of all where that element is among its competing phases.", "r²SCAN can give a metal moments that are too large, or that the real one lacks, and can choose the wrong order."], "caution": "Some of these results are doubtful; see the notes after them.", "structure": {"cell": {"a": 10.405, "b": 8.058, "c": 5.003}, "sites": [["Sr", "4c", 0, 0.1543, 0.25], ["Co", "8e", 0.2985, 0, 0], ["Al", "4c", 0, 0.5626, 0.25], ["Al", "8g", 0.2012, 0.7706, 0.25]], "relaxed_in": "r²SCAN", "starting_structure": "a calculated one from the Alexandria database"}, "values": {"sites": {"Sr": {"Vzz_1e21_V_per_m2": -5.69, "asymmetry": 0.02, "isotope": "87Sr", "quadrupole_coupling_size_MHz": 42.0, "highest_NQR_line_MHz": 6.99}, "Co": {"Vzz_1e21_V_per_m2": -1.51, "asymmetry": 0.01, "isotope": "59Co", "quadrupole_coupling_size_MHz": 15.3, "highest_NQR_line_MHz": 3.29}, "Al1": {"Vzz_1e21_V_per_m2": -2.9, "asymmetry": 0.67, "Vzz_axis": "along a", "isotope": "27Al", "quadrupole_coupling_size_MHz": 10.3, "highest_NQR_line_MHz": 2.87}, "Al2": {"Vzz_1e21_V_per_m2": -3.31, "asymmetry": 0.76, "Vzz_axis": "at 34° to its shortest bond (to Co)", "isotope": "27Al", "quadrupole_coupling_size_MHz": 11.7, "highest_NQR_line_MHz": 3.23}}}, "ground_state": {"method": "r²SCAN", "program": "dft", "energy_above_hull_meV_per_atom": 121, "magnetic_order": "antiferromagnetic"}, "notes_on_the_results": {"notes": ["By Löwdin's projections, Al1's p orbital along the axis of Vzz holds 0.89 electrons, and the two across it 0.74 each on average; Al2's p orbital along the axis of Vzz holds 0.92 electrons, and the two across it 0.74 each on average. These counts move charge from anions to cations, so they compare only between sites with like neighbours, and to about 0.03 electron. In our tests an imbalance of under 0.2 electron followed the gradient poorly.", "At Sr and Co, a coarser mesh of k-points may change the gradient by up to a quarter, or by 0.04 × 10²¹ V/m² where it is small.", "The remaining notes are on the crystal's structure and ground state.", "Against the structure on which the magnetic orders were first compared, the lowest one's relaxation strains the crystal by up to 2.6% and shifts atoms by up to 0.04 Å."]}, "run_times": {"this_property": ["r²SCAN single point with electric field gradients, 2 runs (24 atoms, spin-polarised): 68 s (462 k-points) and 76 s (216 k-points) on 16 vCPUs (Intel Xeon).", "r²SCAN single point (24 atoms, 216 k-points, spin-polarised): 66 s on 16 vCPUs (Intel Xeon).", "Together these used 56 vCPU-minutes."]}}